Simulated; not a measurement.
{"reaction": "Ga(dmae) → Ga + dmae", "what": "Loss of dmae from (2-dimethylaminoethoxo)gallium as a radical, in the gas", "ligands": {"dmae": "2-dimethylaminoethoxo"}, "about": "Each species is calculated as one uncharged molecule in vacuum, in its lowest form found, whatever its form in a real solid, liquid or vapour. Molecules are chosen to fill series, and some have never been made.", "series": ["Loss of dmae from M(dmae) as a radical, in the gas", "Loss of X from GaX as a radical, in the gas"], "method": {"program": "The DFT code, in Gaussian basis sets, with all electrons and scalar relativity (X2C).", "structures": "Shapes, conformers and spins were searched with the learned potential OrbMol-v2. The lowest few of each spin were then relaxed in PBE0-D3(BJ), which also gave the harmonic vibrations. That used x2c-TZVPPall on C and H, and the energies' basis on other atoms.", "energies": "Single points on those structures, each with a search for lower electronic states, in x2c-TZVPPall (quadruple zeta from K on) with added diffuse functions, and with no counterpoise correction. Open shells are unrestricted, and so is a singlet where that lowers it. Each species has the spin that is lowest in ωB97M-V, which is the main method. ωB97M(2) is a double hybrid.", "CCSD(T)": "On restricted Hartree–Fock orbitals, in x2c-TZVPPall, plus MP2's change on going to x2c-QZVPPall with added diffuse functions. Hf to Hg instead have cc-pwCVTZ-PP and cc-pwCVQZ-PP, with core potentials. The valence is correlated, with any shells just under it, and the rest is frozen. It isn't extrapolated to a complete basis.", "thermal_terms": "An ideal gas at 1 bar, of rigid rotors with PBE0-D3(BJ)'s unscaled harmonic vibrations. The entropy of modes under about 100 cm⁻¹ is damped by Grimme's formula. Only one conformer counts, so entropies and free energies of floppy molecules are rough. All the methods share these terms, and the spin–orbit shift.", "charges_and_bond_orders": "Intrinsic charges and spin populations come from the DFT code's own form of intrinsic atomic orbitals, and bond orders are Wiberg–Mayer indices in similar orbitals.", "spin_orbit_coupling": "Only degenerate radicals' first-order lowering is counted, from their PBE0 orbitals, or for a free atom from the DFT code's built-in PBE atom."}, "check_against_measurements": "This reaction counts as unchecked, as the check had too few cases like it. On 36 measured main-group bond enthalpies (nearly all to H, halogens or alkyls, and none of them to Ga or In), ωB97M-V is off by a mean of 10 kJ/mol (3.1%), and passes the marks that were set beforehand.", "check_of_the_search": "Of 139 random reactions that were searched again, with 2.5 times the effort and other random starts, 0 of 263 species and 2 of 32 saddles came out over 4 kJ/mol lower. The largest fall in a barrier was 41 kJ/mol (13%). The reaction enthalpies moved by a mean of 0.1 kJ/mol (0.04%). That leaves out 1 whose repeat hadn't ended.", "products_less_reactants": {"enthalpy_at_298_K_kJ_per_mol": {"ωB97M-V": 425.6, "PBE0-D3(BJ)": 405.4, "r²SCAN-D4": 399.7, "ωB97M(2)": 438.0, "CCSD(T)": 441.3}, "agreement": "The 5 values agree on its sign. They span 42 kJ/mol, or 10% of ωB97M-V's.", "its_parts_kJ_per_mol": {"ωB97M-V electronic energy": 439.5, "spin–orbit shift": -7.1, "PBE0-D3(BJ) zero-point energy": -9.8, "heating to 298 K": 3.0}, "PBE0-D3(BJ)_entropy_at_298_K_J_per_mol_K": 137, "ωB97M-V_Gibbs_energy_at_1_bar_kJ_per_mol": {"298 K": 385, "500 K": 356, "700 K": 327}, "D3(BJ)_dispersion's_part_of_PBE0's_value_kJ_per_mol": 11.1}, "the_broken_bond_in_PBE0-D3(BJ)": {"ligand": "dmae", "binds": "by 2 of its 2 possible donor atoms", "distances_Å": {"Ga–O": 1.858, "Ga–N": 2.426}, "sum_of_those_bonds'_orders": 1.14, "ligand's_intrinsic_charge_e": -0.32, "ligand's_Bader_charge_e": -0.65, "electronic_energy_to_part_the_unrelaxed_fragments_kJ_per_mol": 450, "their_relaxation_afterwards_kJ_per_mol": {"the rest": 0, "the ligand": -32}}, "ceilings_on_the_rate": {"method": "A rough ceiling, as no path was searched: the equilibrium constant, times the rate at which the two products would rejoin if every collision of hard spheres 5 Å across did so, and at most kT/h. A barrier to rejoining, a change of spin or the need to line up makes the real rate lower, perhaps by powers of ten. It's the forward rate alone, in the high-pressure limit, so a small molecule at a reactor's pressure can be far slower, and a surface far faster. The rates aren't checked against measurements, and an error of 10 kJ/mol changes one 8-fold at 300 °C. The methods share their entropies, whose error can be tenfold too, and isn't in the spread.", "200 °C": {"log10_of_the_rate_per_s": {"ωB97M-V": -30.0, "PBE0-D3(BJ)": -27.7, "r²SCAN-D4": -27.1, "ωB97M(2)": -31.3, "CCSD(T)": -31.7}, "spread_across_methods_in_powers_of_ten": 4.6, "in_ωB97M-V": {"set_by": "the products' parting", "ΔH_kJ_per_mol": 427, "log10_of_the_prefactor_of_exp(−ΔH/RT)_per_s": 17.2}}, "300 °C": {"log10_of_the_rate_per_s": {"ωB97M-V": -21.7, "PBE0-D3(BJ)": -19.9, "r²SCAN-D4": -19.4, "ωB97M(2)": -22.9, "CCSD(T)": -23.2}, "spread_across_methods_in_powers_of_ten": 3.8, "in_ωB97M-V": {"set_by": "the products' parting", "ΔH_kJ_per_mol": 428, "log10_of_the_prefactor_of_exp(−ΔH/RT)_per_s": 17.2}}, "400 °C": {"log10_of_the_rate_per_s": {"ωB97M-V": -16.0, "PBE0-D3(BJ)": -14.4, "r²SCAN-D4": -13.9, "ωB97M(2)": -16.9, "CCSD(T)": -17.2}, "spread_across_methods_in_powers_of_ten": 3.2, "in_ωB97M-V": {"set_by": "the products' parting", "ΔH_kJ_per_mol": 428, "log10_of_the_prefactor_of_exp(−ΔH/RT)_per_s": 17.3}}}, "species": [{"species": "Ga(dmae)", "name": "(2-dimethylaminoethoxo)gallium", "formula": "C4H10GaNO", "spin": "singlet", "spins_tried": ["singlet", "triplet"], "starts_relaxed": {"by the learned potential": 30, "by DFT, until clearly higher": 2}, "in_PBE0-D3(BJ)": {"bonds_to_the_centre": [{"ligand": "dmae", "count": 1, "binds": "by 2 of its 2 possible donor atoms", "distances_Å": {"Ga–O": 1.858, "Ga–N": 2.426}, "sum_of_those_bonds'_orders": 1.14, "ligand's_intrinsic_charge_e": -0.32}], "angles_degrees": {"N–Ga–O": [79]}, "centre's_charge_e": {"intrinsic": 0.32, "Bader": 0.65}, "dipole_moment_D": 4.08, "highest_filled_level_eV": -5.94, "orbital_gap_eV": 5.3, "zero_point_energy_kJ_per_mol": 378.1, "entropy_at_298_K_J_per_mol_K": 387, "strongest_harmonic_infrared_bands_[cm⁻¹,km/mol]": [[516, 87], [1148, 158], [2963, 60], [2996, 159], [3008, 85]], "atoms_Å": "Ga 0.000 0.000 0.000; O -0.720 -0.424 -1.660; C -0.399 -1.584 -2.346; C 0.972 -2.102 -1.935; N 1.103 -2.107 -0.482; C 0.284 -3.129 0.145; C 2.485 -2.208 -0.053; H -0.379 -1.405 -3.430; H -1.160 -2.364 -2.184; H 1.161 -3.101 -2.357; H 1.734 -1.422 -2.325; H 0.594 -4.140 -0.157; H 0.368 -3.049 1.229; H -0.762 -2.993 -0.129; H 2.940 -3.163 -0.351; H 3.066 -1.396 -0.491; H 2.540 -2.123 1.033"}}, {"species": "Ga", "name": "gallium atom", "formula": "Ga", "spin": "doublet", "⟨S²⟩_in_ωB97M-V": 0.753, "spins_tried": ["doublet", "quartet"], "in_PBE0-D3(BJ)": {"centre's_intrinsic_spin_population": 1.0, "dipole_moment_D": 0.0, "highest_filled_level_eV": -3.76, "orbital_gap_eV": 1.87, "zero_point_energy_kJ_per_mol": 0.0, "entropy_at_298_K_J_per_mol_K": 169, "atoms_Å": "Ga 0.000 0.000 0.000"}}, {"species": "dmae", "name": "2-dimethylaminoethoxyl radical", "formula": "C4H10NO", "smiles": "CN(C)CC[O]", "spin": "doublet", "⟨S²⟩_in_ωB97M-V": 0.758}], "run_times": ["search over shapes, conformers and spins, with the learned potential OrbMol-v2, 2 runs (16 to 17 atoms): 52 to 62 s each on 4 vCPUs (AMD EPYC).", "PBE0-D3(BJ) relaxations and vibrations, in the DFT code (17 atoms): 91 s on 8 vCPUs (AMD EPYC).", "single points in four functionals, with PBE0's charges and bond orders, in the DFT code (17 atoms): 68 s on 8 vCPUs (AMD EPYC).", "PBE0-D3(BJ) relaxations and vibrations, in the DFT code, 2 runs (1 to 16 atoms): 8 to 90 s each on 4 vCPUs (AMD EPYC).", "single points in four functionals, with PBE0's charges and bond orders, in the DFT code, 2 runs (1 to 16 atoms): 12 to 119 s each on 4 vCPUs (AMD EPYC).", "CCSD(T) in a triple-zeta basis, and MP2 in a quadruple-zeta one, in the DFT code, 2 runs (16 to 17 atoms): 258 to 837 s each on 16 vCPUs (AMD EPYC).", "CCSD(T) in a triple-zeta basis, and MP2 in a quadruple-zeta one, in the DFT code (1 atoms): 7 s on 4 vCPUs (AMD EPYC).", "PBE0-D3(BJ) single points of the two unrelaxed fragments, in the DFT code (16 atoms): 8 s on 4 vCPUs (AMD EPYC)."]}